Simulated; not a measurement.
{"formula": "KCu3F8", "space_group": "C2/m", "property": "altermagnetism and spin splitting", "method": {"name": "r²SCAN", "program": "dft", "known_error": "Its classing of a given order agreed with a second analysis for all 137 antiferromagnets in our tests, so it is as sure as the calculated order and structure."}, "notes": ["The remaining notes are on the crystal's structure and ground state.", "r²SCAN can choose the wrong magnetic order, or give one to a crystal that really has none."], "caution": "The crystal's structure or ground state is in some doubt; see the notes after the results.", "values": {"is_altermagnet": false, "largest_spin_moment_within_a_sphere_μB": 1.14}, "structure": {"cell": {"a": 8.902, "b": 6.819, "c": 4.965, "beta": 95.61}, "sites": [["K", "2a", 0, 0, 0], ["Cu", "2b", 0, 0.5, 0], ["Cu", "4f", 0.25, 0.25, 0.5], ["F", "4i", 0.1632, 0, 0.5783], ["F", "4i", 0.3245, 0, 0.1791], ["F", "8j", 0.0837, 0.3062, 0.2507]], "relaxed_in": "r²SCAN", "starting_structure": "a calculated one from the Alexandria database"}, "ground_state": {"method": "r²SCAN", "program": "dft", "energy_above_hull_meV_per_atom": 27, "magnetic_order": "antiferromagnetic"}, "notes_on_the_results": {"notes": ["In the calculated order, spins are parallel out to 3.41 Å, and opposed in all of the Cu1–Cu2 pairs at 3.60 Å and in none at 3.89 Å. An element's sites are numbered as they come in the structure. The real crystal's pattern can be another.", "It isn't an altermagnet, since a translation takes one spin's atoms to the other's, which makes the two spins' bands the same at every k-point. None of the orders that were searched is one.", "The remaining notes are on the crystal's structure and ground state.", "Without a U, the gap in r²SCAN of a compound with moments on an open d shell can be several times too narrow."]}}